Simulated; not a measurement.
{"formula": "BaPrAlSe4", "space_group": "P2_1/m", "property": "refractive index and optical absorption", "method": {"name": "r²SCAN+rVV10 by independent particles, moved to HSE06's gap, without excitons, local fields, phonons or spin–orbit coupling", "program": "our DFT code", "known_error": "We have no test with 4f electrons held in the core, and in our tests on 54 other crystals with direct gaps over 1.2 eV, it missed the refractive index measured below the gap by 3% on average."}, "notes": ["The 4f electrons of Pr are held in the core, so every transition from or to them is missing, and the real crystal can absorb light below these onsets.", "The onsets share the error of HSE06's gap. In our tests on six semiconductors with 4f electrons in the core, HSE06's gap was narrower than the measured one, mostly an edge of absorption, by 0.35 eV on average and by up to 0.6.", "Coordinates of k are in the reciprocal axes of the conventional cell.", "The remaining notes are on the crystal's structure and ground state.", "Pr is calculated as trivalent, with its 4f electrons held in the core, so their moment and levels are left out. Its PAW file is pslibrary's, regenerated with an added f projector that was set by agreement with VASP.", "The gap in r²SCAN+rVV10 is typically 20 to 30% too narrow, by our tests."], "values": {"refractive_index_at_long_wavelengths": 2.44, "electronic_permittivity": 5.93, "refractive_index_at_589_nm": 2.59, "refractive_index_at_589_nm_by_polarisation": {"at 48° from a": 2.57, "along b": 2.57, "at 30° from c": 2.63}, "birefringence_at_long_wavelengths": 0.067, "birefringence_at_589_nm": 0.057, "abbe_number": null, "onset_of_direct_absorption_at_1_per_μm_eV": 3.05, "onset_above_band_gap_eV": 1.08, "onset_of_direct_absorption_at_10_per_μm_eV": 3.64, "direct_absorption_at_589_nm_per_μm": 0, "efficiency_of_an_ideal_solar_cell_0.5_μm_thick_by_direct_absorption_percent": 4.2}, "structure": {"cell": {"a": 6.876, "b": 6.961, "c": 8.771, "beta": 107.92}, "sites": [["Ba", "2e", 0.2435, 0.25, 0.4363], ["Pr", "2e", 0.2725, 0.25, 0.9455], ["Al", "2e", 0.7253, 0.25, 0.8151], ["Se", "2e", 0.9185, 0.25, 0.6352], ["Se", "2e", 0.9264, 0.25, 0.0853], ["Se", "4f", 0.4902, 0.5086, 0.7672]], "relaxed_in": "r²SCAN+rVV10", "starting_structure": "a calculated one from the Alexandria database"}, "ground_state": {"method": "r²SCAN+rVV10", "program": "our DFT code", "energy_above_hull_meV_per_atom": 12, "magnetic_order_without_4f_moments": "none"}, "notes_on_the_results": {"notes": ["Every transition is moved up by 0.44 eV, which makes the least direct gap 2.26 eV, as in HSE06. The band gap in HSE06 is 1.98 eV, and without phonons nothing is absorbed between the two.", "The transition across r²SCAN+rVV10's least direct gap, at a point near k = (0.43, 0, −0.01), is weak: its Kane energy 2|p|²/m is 0.04 eV, as a mean over polarisations. The first transition at that point whose mean Kane energy is 1 eV or more lies 1.28 eV higher.", "Direct absorption that is under 1 per μm, but can still matter in a thick piece, begins at the least direct gap of 2.26 eV.", "Some polarisation reaches 1 per μm at 2.81 eV, and at 3.34 eV all of them do, a spread of 0.53 eV. The first polarisation lies along b and the last nearly perpendicular to the bc plane, 90° apart.", "Up to 9 eV, the mean ε₂, smoothed by 0.1 eV, has a peak of 9.8 at 6.0 eV.", "The mean index rises by 0.1326 from 656 to 486 nm, for an Abbe number of 12.0, which doesn't count, since the crystal absorbs at or near those wavelengths.", "Sunlight (AM1.5G) offers 15.1 mA/cm² above the band gap of 1.98 eV, of which a film 500 nm thick on a mirror, with no reflection at its front, absorbs 2.8 by direct transitions. With only the radiative loss of a perfect absorber with that gap, a film's efficiency would be 4.2%."]}, "run_times": {"this_property": ["Our DFT code, HSE06 single point with band energies (14 atoms, 24 k-points, bands at 3 k-points): 3.9 min on 16 vCPUs (Intel Xeon).", "Our DFT code, r²SCAN+rVV10 single point with independent-particle optics (14 atoms, 48 k-points, 24-point k-mesh for the optics, 179 bands, k·p interpolation between the k-points): 58 s on 4 vCPUs (AMD EPYC).", "Our DFT code, r²SCAN+rVV10 single point with independent-particle optics (14 atoms, 48 k-points, 1 k-point for the optics, 46 empty bands): 26 s on 4 vCPUs (AMD EPYC).", "Together these used 68 vCPU-minutes."]}}